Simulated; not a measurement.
{"formula": "Ta3WSe8", "space_group": "Cm", "property": "relaxed structure and formation energy", "method": {"name": "r²SCAN+rVV10", "program": "dft", "known_error": "On layered crystals in our tests, it missed measured formation enthalpies by 0.08 eV per atom and volumes by 1.9% on average. Its competing phases and elements may have used any of our builds. Put on one zero, their energies agreed within 0.13 meV per atom in nine of ten, but about one magnetic run in fifty ended in another state."}, "notes": ["A learned potential took the relaxation's first steps, and DFT finished it. No distortion of lower symmetry was looked for, except any that an order of spins or orbitals brings, so the crystal may be unstable against one.", "In our tests the cohesive energies of 22 transition metals missed by 0.4 eV per atom on average, and a compound carries its elements' errors in proportion.", "The states at the Fermi level are averaged over about 0.1 eV.", "A label such as Ta1 counts that element's sites, in the structure's order.", "The formation energy is relative to bcc Ta, bcc W and trigonal Se.", "Our list of phases has no other structure of this formula, so none was compared."], "caution": "Some of these results are doubtful; see the notes after them.", "structure": {"cell": {"a": 13.106, "b": 3.414, "c": 11.817, "beta": 98.62}, "sites": [["Ta", "2a", 0, 0, 0], ["Ta", "2a", 0.0018, 0, 0.4787], ["Ta", "2a", 0.5015, 0, 0.7346], ["W", "2a", 0.5006, 0, 0.2332], ["Se", "2a", 0.1309, 0, 0.1797], ["Se", "2a", 0.1299, 0, 0.6713], ["Se", "2a", 0.3727, 0, 0.3773], ["Se", "2a", 0.3747, 0, 0.8827], ["Se", "2a", 0.626, 0, 0.9255], ["Se", "2a", 0.6302, 0, 0.419], ["Se", "2a", 0.8694, 0, 0.1368], ["Se", "2a", 0.873, 0, 0.6282]], "relaxed_in": "r²SCAN+rVV10", "before_relaxation": {"source": "a guess, made by putting other elements into another crystal's structure, and relaxing or resizing it with learned potentials", "space_group": "Cm", "cell": {"a": 13.541, "b": 3.431, "c": 11.924, "beta": 98.5}, "sites": [["Ta", "2a", 0, 0, 0], ["Ta", "2a", 0.0007, 0, 0.4875], ["Ta", "2a", 0.5005, 0, 0.7421], ["W", "2a", 0.5004, 0, 0.2448], ["Se", "2a", 0.1228, 0, 0.1855], ["Se", "2a", 0.1243, 0, 0.6782], ["Se", "2a", 0.3763, 0, 0.3858], ["Se", "2a", 0.3771, 0, 0.8905], ["Se", "2a", 0.6231, 0, 0.9325], ["Se", "2a", 0.625, 0, 0.4273], ["Se", "2a", 0.8773, 0, 0.1445], ["Se", "2a", 0.8767, 0, 0.6364]]}}, "values": {"formation_energy_eV_per_atom": -0.857, "energy_above_hull_meV_per_atom": 4, "cohesive_energy_eV_per_atom": 5.44, "band_gap_eV": 0.0, "states_at_fermi_level_per_eV_per_atom": 0.16, "unenhanced_sommerfeld_coefficient_mJ_per_K2_per_mol_of_atoms": 0.39, "density_g_per_cm3": 8.63, "volume_Å3_per_atom": 21.78, "magnetic_order": "ferromagnetic", "kind_of_order_is_decided_in_this_method": false, "net_moment_μB_per_formula_unit": 0.92, "formation_energy_with_spin_orbit_eV_per_atom": -0.851, "band_gap_with_spin_orbit_eV": 0.0, "states_at_fermi_level_with_spin_orbit_per_eV_per_atom": 0.19, "dimensions_of_bonding": 2, "is_polar": true, "nearest_neighbours_Å": {"Ta–Se": 2.52, "W–Se": 2.56}, "neighbours": {"Ta1 and Ta2": "6 Se at 2.52 to 2.62 Å, 2 W at 3.24 to 3.36 Å and 4 Ta at 3.41 to 3.57 Å [TaSe₆ trigonal prism]", "Ta3": "6 Se (1 at 2.58 and 5 at 2.59 Å) and 6 Ta (2 at 3.41, 2 at 3.47 and 2 at 3.57 Å) [TaSe₆ trigonal prism]", "W": "6 Se (3 at 2.56 and 3 at 2.57 Å), 4 Ta (2 at 3.24 and 2 at 3.36 Å) and 2 W at 3.41 Å [WSe₆ trigonal prism]", "Se1 and Se7": "1 Ta at 2.52 Å and 2 W at 2.56 to 2.57 Å", "Se2, Se4, Se5 and Se8": "3 Ta at 2.58 to 2.62 Å", "Se3 and Se6": "1 W at 2.56 to 2.57 Å and 2 Ta at 2.57 Å"}, "lowest_mixture_of_other_formulas": [{"formula": "TaSe2", "space_group": "R3m", "share_of_atoms": 0.75, "formation_energy_eV_per_atom": -0.943, "structure_is_from": "the Materials Project"}, {"formula": "WSe2", "space_group": "P6_3/mmc", "share_of_atoms": 0.25, "formation_energy_eV_per_atom": -0.614, "structure_is_from": "the Materials Project"}], "energy_above_that_mixture_meV_per_atom": 4}, "measured": ["Measured on W0.25Ta0.75Se2 (alloy, CdCl2 type, R-3m): density 8.79 g/cm³ (powder, X-ray density)."], "notes_on_the_results": {"notes": ["The values with spin–orbit coupling rest on a further run, with no atom moved and the spins started along c. All the others leave it out. The coupling's change in the states at the Fermi level is only rough, above all near a band's edge, since its tetrahedra aren't corrected for the bands' curvature. The states vary steeply with energy near the Fermi level, so their average can be far from the density at that level itself.", "The hull is built from a list of measured and predicted phases of these elements, in the same method. Most of those were relaxed by a learned potential and then loosely by DFT, which in a few left the potential's cell as it was. Where a further search of such a phase's structure and magnetic order ended lower and lowers the hull, that result counts.", "Through their 6 Se, Ta1 and Ta2 each share edges with 4 Ta and 2 W. Through its 6 Se, Ta3 shares edges with 6 Ta. Through its 6 Se, W shares edges with 4 Ta and 2 W.", "The strongest bonds, judged by their lengths, form layers, and the shortest contact between those is Se–Se at 3.64 Å.", "The magnetic order is undecided, since the lowest states are too close to rank with confidence. DFT often gives a metal weak moments that the real one lacks, so this one's may not be real.", "It has no gap, as the valence and conduction bands overlap, by at least 0.46 eV.", "With spin–orbit coupling it has no gap, as the valence and conduction bands, of both spins together, overlap by at least 0.47 eV. Without it there is none, as they overlap by at least 0.46 eV. The two overlaps come from different k-points, so a change in them needn't all be the coupling's."]}, "run_times": {"relaxation_and_ground_state": ["The learned potential PET-MAD, first guess at the structure, which DFT may not use (12 atoms): 15 s on 4 vCPUs (AMD EPYC).", "r²SCAN+rVV10 single point, 2 runs (12 atoms): 17 s (120 k-points, light settings) and 46 s (48 k-points, spin-polarised) on 4 vCPUs (AMD EPYC).", "r²SCAN+rVV10 single point, 14 runs (spin-polarised, light settings): from 15 s (12 atoms, 144 k-points) to 91 s (48 atoms, 36 k-points) on 16 vCPUs (AMD EPYC), summing to 9.0 min.", "r²SCAN+rVV10 relaxation, 5 runs (spin-polarised): from 47 s (12 atoms, 405 k-points, 2 steps) to 2.1 min (24 atoms, 200 k-points, 4 steps) on 16 vCPUs (AMD EPYC), summing to 7.2 min.", "r²SCAN+rVV10 single point with band energies, 4 runs (12 atoms, 400 k-points, spin-polarised): from 42 s (bands at 10 k-points) to 82 s (bands at 241 k-points) on 16 vCPUs (AMD EPYC), summing to 3.6 min.", "r²SCAN+rVV10 single point with density of states (12 atoms, 90 k-points, 720-point k-mesh for the density of states, spin-polarised): 33 s on 16 vCPUs (AMD EPYC).", "r²SCAN+rVV10+SOC single point with density of states (12 atoms, 90 k-points, 720-point k-mesh for the density of states): 3.1 min on 16 vCPUs (AMD EPYC).", "r²SCAN+rVV10+SOC single point with band energies (12 atoms, 90 k-points, bands at 17 k-points): 73 s on 16 vCPUs (AMD EPYC).", "Together these used 6.7 vCPU-hours."]}}